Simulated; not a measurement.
{"title": "On β-PbF₂(111), one Pb atom takes 1 py", "sort": "ligand addition", "process": "A model of a step in thermal atomic layer etching. Materials and reagents are varied systematically, so this pair needn't be a known or workable etch.", "surface": "β-PbF₂(111). The reacting atom is one of the top Pb atoms, chosen for its low coordination. It starts with 7 F as neighbours, of which no F is terminal.", "notation": "Each energy is that of its equation's right side less the left, so it's negative where energy is released. What isn't in square brackets is a gas. py is pyridine.", "series": [{"series": "On fluorides and fluorinated surfaces, a metal atom takes 1 py", "what_changes": "the surface", "here": "β-PbF₂(111)"}, {"series": "On the (111) face of a fluorite difluoride, a metal atom takes 1 py", "what_changes": "the compound", "here": "PbF₂"}, {"series": "On β-PbF₂(111), one Pb atom takes 1 of a neutral base", "what_changes": "the ligand", "here": "py"}, {"series": "On β-PbF₂(111), one Pb atom takes one py after another", "what_changes": "their number", "here": 1}], "method": {"slab": "The slab was cut from the crystal, at r²SCAN+rVV10's lattice, as a stoichiometric and nonpolar one whose ending the learned potential PET-MAD chose. Both its sides were relaxed in r²SCAN+rVV10 before its lowest atoms were held. For this record DFT relaxed all but the 18 held atoms of the slab's 81 (Pb₂₇F₅₄), in a periodic cell of 12.50 by 12.50 Å at 60° (1.35 nm²) that is 27.5 Å high.", "dft": "Plane-wave PAW DFT in our DFT code, with a cutoff of 570 eV (around which the plane waves fade out), the Γ point alone, Gaussian smearing of 0.02 eV and a dipole correction. Each gas is one molecule in a box, at the same cutoff. Structures were converged on r²SCAN+rVV10's own forces, to 0.03 eV/Å unless a doubt says otherwise, by our optimiser, in which a learned potential only chooses the next point. Each energy is then a single point with a search for lower electronic states, magnetic ones included. The values in HSE06-D3(BJ), rev-vdW-DF2, RPBE and ωB97M-V are such single points on r²SCAN+rVV10's structures, and not those methods' own minima or saddles. RPBE has no dispersion term, so can put a state that dispersion binds, as it does a large adsorbed molecule, far too high.", "search": "Each changed surface was searched with the potential PET-MAD-S 1.6, learned from r²SCAN without spin, with D3(BJ) added, in 144 to 528 relaxations from random starts, short hot dynamics, ligands placed anew and hops of anions. Only forms in which every ligand is whole and bonded to the reacting atom, and no other metal atom has moved by over 1.6 Å, were counted. Those counts include a deeper search, from new starts and with more moves of anions, for the surface without its Pb atom and 2 F. The vacancy was also searched without the limit on moves, which gained 0.1 eV at most. Molecules' shapes and spins were searched with the learned potential OrbMol-v2. DFT relaxed the lowest one or few of each, and its own lowest is given. A lower form may exist.", "crystal": "The bulk crystal is PbF₂ in the space group Fm-3m, relaxed in r²SCAN+rVV10, with a 6×6×6 mesh of k-points."}, "known_errors": ["This sort of step hasn't been checked against measurements on surfaces.", "A search with twice the effort and another seed led DFT to a form of one of the changed surfaces over 0.1 eV lower in 11 of 46 repeated cases (by up to 1.33 eV). Those repeats were made without any deeper search. On halides, slabs with 1.5 to 2.1 times the atoms changed 12 cases' energies by 0.076 eV on average (2.1% of their mean size), and by at most 0.22. VASP, on the same structures and where it found the same total moments, changed 26 cases' energies by 0.035 eV on average (1.3% of their mean size), and by at most 0.18. A finer k-mesh changed 24 cases' energies by 0.007 eV on average (0.2% of their mean size), and by at most 0.08.", "With two or more ligands on the atom, one search alone can miss a far lower form. ", "Molecules and crystals passed our check of the changes between like cases, against measured or tabulated enthalpies, which include the vibrations that these energies lack. r²SCAN+rVV10's mean errors, with their shares of the enthalpies' mean size, were 0.17 eV (5%) for 19 sublimations of halides, 0.10 eV (9%) for 13 gaseous dimers and adducts, 0.31 eV (33%) for 9 gas reactions that each exchange two to four F for Cl (half of it from InF₃ alone) and 0.33 eV (35%) for 4 reactions that form gaseous acetylacetonates. In the first two groups its values mostly lie above the enthalpies. On r²SCAN+rVV10's structures the four shares were 4, 8, 50 and 52% in HSE06-D3(BJ); 11, 10, 39 and 46% in rev-vdW-DF2; 43, 42, 41 and 53% in RPBE; 4, 5, 35 and 24% in ωB97M-V.", "Energies are electronic ones, extrapolated to no smearing, with no zero-point, thermal or entropy terms and no spin–orbit coupling. They hold for this slab and coverage, and the slab's size wasn't varied for this case.", "These are differences between minima. No barrier was calculated, nor any decomposition of the ligands, and each gas is the one written molecule, though some would condense or form larger ones."], "doubts": ["Some of these results are doubtful; see the notes after them."], "values": [{"quantity": "energy to take up the last ligand", "definition": "[the starting surface] + pyridine → [the surface with 1 py on its Pb atom]", "eV": {"r²SCAN+rVV10": -0.64, "HSE06-D3(BJ)": -0.67, "rev-vdW-DF2": -0.54, "RPBE": 0.12, "ωB97M-V": -0.62}, "agreement": "The 4 methods with dispersion agree on the sign, and span 0.13 eV, or 20% of r²SCAN+rVV10's value. RPBE, without dispersion, has the opposite sign to r²SCAN+rVV10."}, {"quantity": "energy for the atom to leave with its ligands", "definition": "[the surface with 1 py on its Pb atom] → [the surface without its Pb atom and 2 F] + PbF₂(py)", "eV": {"r²SCAN+rVV10": 2.49, "HSE06-D3(BJ)": 2.94, "rev-vdW-DF2": 2.96, "RPBE": 2.22, "ωB97M-V": 2.58}, "agreement": "The 4 methods with dispersion agree on the sign, and span 0.47 eV, or 19% of r²SCAN+rVV10's value. RPBE, without dispersion, has the same sign as r²SCAN+rVV10."}, {"quantity": "energy for the atom to leave as its plain halide", "definition": "[the starting surface] → [the surface without its Pb atom and 2 F] + PbF₂", "eV": {"r²SCAN+rVV10": 2.88, "HSE06-D3(BJ)": 3.24, "rev-vdW-DF2": 3.33, "RPBE": 2.96, "ωB97M-V": 2.92}, "agreement": "The 4 methods with dispersion agree on the sign, and span 0.45 eV, or 16% of r²SCAN+rVV10's value. RPBE, without dispersion, has the same sign as r²SCAN+rVV10."}, {"quantity": "energy of the whole removal from this site", "definition": "[the starting surface] + pyridine → [the surface without its Pb atom and 2 F] + PbF₂(py)", "eV": {"r²SCAN+rVV10": 1.85, "HSE06-D3(BJ)": 2.27, "rev-vdW-DF2": 2.42, "RPBE": 2.34, "ωB97M-V": 1.96}, "agreement": "The 4 methods with dispersion agree on the sign, and span 0.57 eV, or 31% of r²SCAN+rVV10's value. RPBE, without dispersion, has the same sign as r²SCAN+rVV10."}, {"quantity": "energy of the whole removal from the bulk crystal", "definition": "[one Pb atom's share of the bulk crystal] + pyridine → PbF₂(py)", "eV": {"r²SCAN+rVV10": 1.58, "HSE06-D3(BJ)": 1.53, "rev-vdW-DF2": 1.39, "RPBE": 0.81, "ωB97M-V": 1.59}, "agreement": "The 4 methods with dispersion agree on the sign, and span 0.20 eV, or 13% of r²SCAN+rVV10's value. RPBE, without dispersion, has the same sign as r²SCAN+rVV10."}], "states": {"about": "All of these are r²SCAN+rVV10's, unless a key names another method. An atom's number is its place in the cell, and a bonded neighbour is any atom within about 1.3 times the sum of the covalent radii. A slab's gap and edges are those of the whole thin slab at its k-points, surface states and underside included, so they aren't the material's own. Where a molecule has no bound empty level, its LUMO is a state of its box. The dipole is the whole cell's, and is positive where its positive end is on top. Numbers differ from state to state. Positions are those of the reacting atom, its ligands and their bonded neighbours, or of the atoms around a vacancy, with the vacuum along +z.", "each": [{"state": "the starting surface", "formula": "Pb₂₇F₅₄", "bonded_neighbours_Å": {"Pb26": "F46 2.46, F64 2.48, F66 2.49, F72 2.50, F51 2.57, F37 2.57, F59 2.57"}, "bonds_that_tie_it_to_the_surface_Å": {"Pb26": [2.46, 2.48, 2.49, 2.5, 2.57, 2.57, 2.57]}, "bader_charges_e": {"Pb26": 1.61}, "gap_eV": {"r²SCAN+rVV10": 4.77, "HSE06-D3(BJ)": 5.63}, "band_edges_from_the_vacuum_eV": {"r²SCAN+rVV10": {"highest_filled": -6.68, "lowest_empty": -1.91}, "HSE06-D3(BJ)": {"highest_filled": -7.22, "lowest_empty": -1.59}}, "dipole_e_Å": 0.02, "positions_Å": "Pb26 4.16 7.22 13.39; F37 2.08 8.42 12.50; F46 4.16 7.21 10.93; F51 6.25 8.42 12.49; F59 4.17 4.81 12.49; F64 4.16 9.62 14.04; F66 2.08 6.01 14.03; F72 6.25 6.01 14.04"}, {"state": "the surface with 1 py on its Pb atom", "formula": "Pb₂₇C₅H₅NF₅₄", "other_starts_relaxed_by_dft_lie_higher_by_eV": [0.0, 0.0, 0.0], "bonded_neighbours_Å": {"Pb26": "F66 2.46, F64 2.46, F72 2.50, F37 2.56, N82 2.70"}, "bonds_that_tie_it_to_the_surface_Å": {"Pb26": [2.46, 2.46, 2.5, 2.56]}, "ligands'_bonds_to_metal_atoms_Å": ["py: N82–Pb26 2.70"], "rise_from_its_starting_place_Å": 0.03, "bader_charges_e": {"Pb26": 1.59, "N82": -1.28, "sum over the ligands": 0.06}, "gap_eV": {"r²SCAN+rVV10": 3.95, "HSE06-D3(BJ)": 4.89}, "band_edges_from_the_vacuum_eV": {"r²SCAN+rVV10": {"highest_filled": -6.13, "lowest_empty": -2.19}, "HSE06-D3(BJ)": {"highest_filled": -6.69, "lowest_empty": -1.8}}, "dipole_e_Å": 0.4, "positions_Å": "Pb26 4.11 7.24 13.42; F37 2.04 8.44 12.50; F64 4.17 9.61 14.11; F66 2.10 6.01 14.12; F72 6.26 6.00 13.72; N82 4.83 6.95 16.01; C83 4.88 5.66 16.38; C84 5.99 5.10 16.99; C85 7.10 5.90 17.22; C86 7.05 7.24 16.86; C87 5.89 7.72 16.26; H88 4.00 5.07 16.15; H89 5.99 4.05 17.26; H90 8.00 5.49 17.68; H91 7.89 7.91 17.02; H92 5.81 8.75 15.94"}, {"state": "pyridine", "formula": "C₅H₅N", "bader_charges_e": {"N1": -1.24}}, {"state": "the surface without its Pb atom and 2 F", "formula": "Pb₂₆F₅₂", "other_starts_relaxed_by_dft_lie_higher_by_eV": [0.0, 0.25, 0.3, 0.65], "bonded_neighbours_Å": {"F50": "Pb20 2.33, Pb26 2.54, Pb12 2.54", "F45": "Pb12 2.37, Pb16 2.39, Pb5 2.52", "F58": "Pb25 2.28, Pb16 2.54, Pb19 2.54", "F63": "Pb26 2.42, Pb24 2.44", "Pb12": "F45 2.37, F35 2.44, F46 2.49, F50 2.54, F53 2.55, F48 2.58", "Pb26": "F53 2.32, F63 2.42, F42 2.43, F28 2.47, F50 2.54", "Pb16": "F45 2.39, F47 2.47, F58 2.54, F33 2.54, F48 2.55, F57 2.61", "Pb19": "F60 2.29, F57 2.37, F69 2.42, F62 2.50, F67 2.51, F58 2.54"}, "gap_eV": {"r²SCAN+rVV10": 4.49, "HSE06-D3(BJ)": 5.12}, "dipole_e_Å": 0.52, "positions_Å": "Pb12 6.17 8.35 10.04; Pb16 4.12 4.87 10.03; Pb19 6.11 3.58 13.36; Pb26 6.07 10.81 13.14; F45 4.17 7.19 10.60; F50 6.45 8.37 12.56; F58 3.92 4.55 12.54; F63 3.94 10.31 12.09"}, {"state": "PbF₂(py)", "formula": "PbC₅H₅NF₂", "bonded_neighbours_Å": {"Pb1": "F3 2.07, F2 2.08, N4 2.47"}, "bader_charges_e": {"Pb1": 1.36, "F2": -0.75, "F3": -0.74, "N4": -1.32}, "homo_lumo_gap_eV": {"r²SCAN+rVV10": 4.25, "HSE06-D3(BJ)": 5.24}, "positions_Å": "Pb1 6.97 6.39 7.85; F2 6.82 7.45 6.07; F3 6.03 7.84 8.99; N4 8.97 7.81 8.16; C5 9.05 8.87 7.35; C6 10.03 9.84 7.52; C7 10.94 9.70 8.56; C8 10.84 8.60 9.40; C9 9.83 7.68 9.16; H10 8.31 8.91 6.56; H11 10.07 10.68 6.84; H12 11.71 10.44 8.71; H13 11.52 8.46 10.22; H14 9.71 6.81 9.80"}, {"state": "PbF₂", "formula": "PbF₂", "bonded_neighbours_Å": {"Pb1": "F2 2.04, F3 2.04"}, "bader_charges_e": {"Pb1": 1.42, "F3": -0.71}}]}, "notes_on_the_results": {"doubts": ["Against the bulk crystal the vacancy costs 0.27 eV in r²SCAN+rVV10 but 0.74 in HSE06-D3(BJ), so its form may be peculiar to the former."]}, "run_times": ["r²SCAN+rVV10 relaxation in our DFT code, with the learned potential PET-MAD choosing the steps, 14 runs (78 to 92 atoms): 27 to 126 s each on 16 vCPUs (AMD EPYC).", "r²SCAN+rVV10 single point in our DFT code, with a search for lower electronic states, 14 runs (78 to 92 atoms): 44 to 210 s each on 16 vCPUs (AMD EPYC, AMD EPYC 9755, Intel Xeon, Intel Xeon 6975P-C).", "search for low forms with the learned potential PET-MAD and D3(BJ), 5 runs (78 to 92 atoms): 880 to 4,477 s each on 16 vCPUs (AMD EPYC, Intel Xeon).", "search for low forms with the learned potential PET-MAD and D3(BJ) (81 atoms): 1,565 s on 32 vCPUs (AMD EPYC).", "rev-vdW-DF2 single point in our DFT code, with a search for lower electronic states, 4 runs (78 to 92 atoms): 28 to 46 s each on 16 vCPUs (AMD EPYC, Intel Xeon).", "RPBE single point in our DFT code, with a search for lower electronic states, 4 runs (78 to 92 atoms): 20 to 96 s each on 16 vCPUs (AMD EPYC, Intel Xeon).", "HSE06-D3(BJ) single point in our DFT code, with a search for lower electronic states (81 atoms): 15 s on one H200.", "ωB97M-V single point in our DFT code, with a search for lower electronic states (81 atoms): 24 s on one H200.", "HSE06-D3(BJ) single point in our DFT code, with a search for lower electronic states (92 atoms): 20 s on one H100.", "ωB97M-V single point in our DFT code, with a search for lower electronic states (92 atoms): 37 s on one H100.", "search for a molecule's low forms with the learned potential OrbMol-v2, 3 runs (3 to 14 atoms): 13 to 45 s each on 8 vCPUs (AMD EPYC, Intel Xeon).", "r²SCAN+rVV10 relaxation of a molecule in our DFT code, with the learned potential OrbMol-v2 choosing the steps, 3 runs (3 to 14 atoms): 17 to 208 s each on 16 vCPUs (AMD EPYC, Intel Xeon).", "r²SCAN+rVV10 single point of a molecule in our DFT code, with a search for lower electronic states, 3 runs (3 to 14 atoms): 44 to 211 s each on 8 vCPUs (AMD EPYC, Intel Xeon).", "rev-vdW-DF2 single point of a molecule in our DFT code, with a search for lower electronic states, 3 runs (3 to 14 atoms): 24 to 32 s each on 8 vCPUs (AMD EPYC).", "RPBE single point of a molecule in our DFT code, with a search for lower electronic states, 3 runs (3 to 14 atoms): 12 to 19 s each on 8 vCPUs (AMD EPYC).", "HSE06-D3(BJ) single point of a molecule in our DFT code, with a search for lower electronic states, 2 runs (3 to 11 atoms): 27 to 37 s each on 8 vCPUs (AMD EPYC).", "ωB97M-V single point of a molecule in our DFT code, with a search for lower electronic states, 2 runs (3 to 11 atoms): 59 to 92 s each on 8 vCPUs (AMD EPYC).", "HSE06-D3(BJ) single point in our DFT code, with a search for lower electronic states, 2 runs (78 atoms): 215 to 240 s each on 16 vCPUs (AMD EPYC, Intel Xeon).", "ωB97M-V single point in our DFT code, with a search for lower electronic states, 2 runs (78 atoms): 527 to 696 s each on 16 vCPUs (AMD EPYC).", "HSE06-D3(BJ) single point of a molecule in our DFT code, with a search for lower electronic states (14 atoms): 19 s on one H100.", "ωB97M-V single point of a molecule in our DFT code, with a search for lower electronic states (14 atoms): 30 s on one H100.", "r²SCAN+rVV10 single point of the bulk crystal in our DFT code, with a search for lower electronic states (3 atoms): 4 s on 16 vCPUs (AMD EPYC).", "rev-vdW-DF2 single point of the bulk crystal in our DFT code, with a search for lower electronic states (3 atoms): 3 s on 16 vCPUs (AMD EPYC).", "RPBE single point of the bulk crystal in our DFT code, with a search for lower electronic states (3 atoms): 3 s on 16 vCPUs (AMD EPYC).", "HSE06-D3(BJ) single point of the bulk crystal in our DFT code, with a search for lower electronic states (3 atoms): 36 s on 16 vCPUs (AMD EPYC).", "ωB97M-V single point of the bulk crystal in our DFT code, with a search for lower electronic states (3 atoms): 15 s on one H200."]}